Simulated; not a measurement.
{"formula": "SbBrO2F6", "space_group": "P2/c", "property": "phonon spectrum", "method": {"name": "harmonic phonons by finite displacements in r²SCAN+rVV10", "program": "The DFT code for the forces and phonopy 4.13 for the interpolation, with our own scripts for the force constants and sums", "known_error": "In our tests of r²SCAN on insulators without moments, the highest optical frequency at Γ, without any longitudinal shift, was typically 1.3% from the measured one (91 crystals) and the entropy at 298 K 1.2% (62), with nine in ten within about 6 and 4%, but one soft polar mode was 30% too low."}, "notes": ["The force constants are from frozen waves at 8 distinct wavevectors, on a superlattice that is at least 11 Å across.", "The LO–TO splitting is from Born charges and ε∞ found by perturbation theory with r²SCAN.", "The optical frequencies at Γ are without the shift of the longitudinal modes.", "The sums over the modes are given whether or not the crystal survives to each temperature, and leave out anharmonicity and thermal expansion.", "The low modes, which move whole molecules or free atoms against one another, weren't tested against measurement.", "An instability between the calculated wavevectors could be missed, as could a weak one to a uniform strain.", "The Debye temperature is that of a Debye spectrum with the same mean frequency, and can lie far from the usual one, which rests on the sound waves.", "The dispersion's lines are in the reciprocal axes of the conventional cell, and run from Γ up to the wave that doubles the primitive cell. A point with * is interpolated, which is least sure for the lowest branches, and can make a real mode imaginary. At ζ = 0 the longitudinal modes have their shift for that direction.", "Wavevectors q are in the reciprocal axes of the conventional cell.", "The values leave out spin–orbit coupling.", "The remaining notes are on the crystal's structure and ground state.", "In a crystal of molecules, the gap in r²SCAN+rVV10 was typically 35 to 45% narrower than by G₀W₀ in our tests."], "caution": "Some of these results are doubtful; see the notes after them.", "values": {"has_imaginary_modes": false, "highest_frequency_cm-1": 1011, "optical_frequencies_at_gamma_cm-1": [44, 44, 48, 58, 59, 66, 69, 75, 79, 89, 99, 103, 108, 115, 118, 121, 137, 140, 148, 162, 168, 173, 184, 194, 201, 204, 208, 247, 249, 259, 265, 272, 274, 279, 282, 286, 289, 289, 290, 384, 384, 491, 493, 541, 563, 607, 609, 632, 639, 653, 656, 658, 660, 955, 956, 1001, 1007], "highest_longitudinal_frequency_at_gamma_cm-1": 1011, "frequencies_at_zone_boundary_cm-1": {"q = (0, 0, 1/2)": [30, 30, 37, 37, 51, 51, 59, 59, 60, 60, 74, 74, 86, 86, 109, 109, 124, 124, 131, 131, 145, 145, 167, 167, 177, 177, 198, 198, 205, 205, 250, 250, 264, 264, 279, 279, 282, 282, 287, 287, 291, 291, 384, 384, 492, 492, 547, 547, 608, 608, 653, 653, 657, 657, 661, 661, 955, 955, 1009, 1009], "q = (1/2, 0, 1/2)": [30, 30, 32, 32, 56, 56, 67, 67, 70, 70, 90, 90, 99, 99, 102, 102, 122, 122, 129, 129, 147, 147, 165, 165, 178, 178, 187, 187, 209, 209, 255, 255, 269, 269, 275, 275, 279, 279, 286, 286, 302, 302, 383, 383, 516, 516, 548, 548, 607, 607, 636, 636, 657, 657, 677, 677, 955, 955, 1004, 1004], "q = (0, 1/2, 0)": [33, 40, 42, 52, 61, 63, 69, 69, 73, 75, 83, 84, 95, 98, 100, 108, 118, 122, 124, 126, 141, 146, 162, 169, 170, 191, 197, 201, 206, 208, 244, 248, 257, 263, 271, 272, 278, 282, 285, 286, 296, 313, 384, 389, 495, 499, 541, 560, 613, 618, 632, 640, 652, 655, 660, 685, 956, 957, 1000, 1005], "q = (1/2, 0, 0)": [39, 42, 44, 46, 55, 57, 60, 62, 64, 70, 82, 82, 97, 102, 104, 110, 119, 122, 129, 141, 144, 150, 161, 166, 174, 175, 186, 198, 207, 209, 249, 255, 259, 266, 270, 274, 278, 282, 291, 293, 300, 301, 383, 384, 515, 519, 531, 535, 606, 609, 636, 643, 656, 658, 679, 682, 955, 956, 1004, 1009], "q = (1/2, 1/2, 0)": [42, 46, 46, 55, 58, 61, 63, 68, 75, 84, 86, 91, 95, 100, 104, 111, 115, 117, 136, 147, 148, 149, 162, 164, 172, 178, 187, 194, 202, 206, 248, 253, 254, 262, 268, 273, 274, 283, 287, 289, 304, 308, 384, 385, 530, 530, 533, 535, 607, 608, 636, 644, 657, 659, 660, 663, 956, 957, 1002, 1006], "q = (1/2, 1/2, 1/2)": [43, 43, 51, 51, 60, 60, 73, 73, 81, 81, 89, 89, 97, 97, 100, 100, 119, 119, 132, 132, 144, 144, 169, 169, 180, 180, 183, 183, 206, 206, 252, 252, 263, 263, 271, 271, 277, 277, 283, 283, 312, 312, 385, 385, 526, 526, 548, 548, 608, 608, 636, 636, 655, 655, 663, 663, 956, 956, 1003, 1003], "q = (0, 1/2, 1/2)": [44, 44, 50, 50, 52, 52, 62, 62, 77, 77, 86, 86, 89, 89, 104, 104, 122, 122, 130, 130, 148, 148, 164, 164, 181, 181, 199, 199, 206, 206, 247, 247, 260, 260, 273, 273, 280, 280, 286, 286, 296, 296, 386, 386, 497, 497, 542, 542, 616, 616, 644, 644, 653, 653, 668, 668, 956, 956, 1004, 1004]}, "dispersion_cm-1": {"(ζ, 0, 0)": {"ζ = 0": [0, 0, 0, 44, 44, 48, 58, 61, 66, 69, 75, 79, 89, 99, 105, 108, 115, 118, 128, 137, 144, 148, 162, 168, 176, 184, 194, 204, 208, 214, 247, 249, 265, 272, 274, 279, 282, 285, 289, 289, 290, 295, 384, 384, 491, 511, 541, 563, 607, 609, 639, 644, 656, 658, 660, 679, 955, 956, 1004, 1007], "ζ = 1/4*": [26, 27, 39, 45, 50, 51, 59, 66, 67, 71, 73, 88, 88, 92, 106, 110, 116, 120, 130, 137, 144, 147, 159, 167, 178, 184, 193, 194, 210, 210, 247, 251, 265, 267, 275, 276, 281, 281, 287, 290, 298, 299, 383, 384, 500, 514, 537, 551, 607, 608, 639, 644, 656, 658, 670, 679, 955, 956, 1004, 1008], "ζ = 1/2": [39, 42, 44, 46, 55, 57, 60, 62, 64, 70, 82, 82, 97, 102, 104, 110, 119, 122, 129, 141, 144, 150, 161, 166, 174, 175, 186, 198, 207, 209, 249, 255, 259, 266, 270, 274, 278, 282, 291, 293, 300, 301, 383, 384, 515, 519, 531, 535, 606, 609, 636, 643, 656, 658, 679, 682, 955, 956, 1004, 1009]}, "(0, ζ, 0)": {"ζ = 0": [0, 0, 0, 44, 44, 48, 58, 59, 66, 69, 75, 79, 89, 103, 108, 109, 115, 118, 121, 137, 140, 148, 162, 168, 173, 184, 194, 201, 205, 208, 247, 250, 259, 265, 274, 279, 279, 282, 287, 289, 289, 314, 384, 390, 491, 493, 541, 574, 607, 620, 632, 639, 653, 656, 660, 684, 955, 958, 1001, 1007], "ζ = 1/4*": [19, 25, 41, 45, 53, 58, 59, 66, 69, 70, 79, 82, 94, 99, 103, 108, 118, 118, 123, 131, 141, 148, 161, 169, 172, 188, 195, 201, 206, 207, 245, 249, 258, 264, 272, 275, 278, 282, 285, 287, 293, 314, 384, 390, 493, 496, 541, 567, 611, 619, 632, 639, 652, 658, 658, 685, 956, 957, 1001, 1006], "ζ = 1/2": [33, 40, 42, 52, 61, 63, 69, 69, 73, 75, 83, 84, 95, 98, 100, 108, 118, 122, 124, 126, 141, 146, 162, 169, 170, 191, 197, 201, 206, 208, 244, 248, 257, 263, 271, 272, 278, 282, 285, 286, 296, 313, 384, 389, 495, 499, 541, 560, 613, 618, 632, 640, 652, 655, 660, 685, 956, 957, 1000, 1005]}, "(0, 0, ζ)": {"ζ = 0": [0, 0, 0, 44, 44, 48, 58, 59, 66, 69, 76, 79, 89, 99, 105, 108, 115, 118, 126, 137, 148, 150, 162, 168, 173, 184, 194, 201, 204, 208, 248, 249, 265, 272, 274, 279, 282, 284, 288, 289, 289, 290, 384, 384, 491, 493, 541, 563, 607, 609, 639, 651, 656, 658, 660, 670, 955, 956, 1007, 1011], "ζ = 1/4*": [16, 19, 30, 39, 45, 49, 58, 61, 63, 69, 72, 79, 86, 91, 107, 110, 118, 122, 127, 135, 147, 148, 163, 170, 171, 182, 195, 202, 202, 208, 249, 250, 264, 268, 276, 279, 283, 285, 286, 288, 290, 291, 384, 384, 491, 493, 542, 556, 607, 609, 646, 652, 656, 658, 659, 668, 955, 956, 1008, 1011], "ζ = 1/2": [30, 30, 37, 37, 51, 51, 59, 59, 60, 60, 74, 74, 86, 86, 109, 109, 124, 124, 131, 131, 145, 145, 167, 167, 177, 177, 198, 198, 205, 205, 250, 250, 264, 264, 279, 279, 282, 282, 287, 287, 291, 291, 384, 384, 492, 492, 547, 547, 608, 608, 653, 653, 657, 657, 661, 661, 955, 955, 1009, 1009]}}, "density_of_states": {"bin_width_cm-1": 100, "percent_of_modes": [23, 23, 22, 5, 1, 6, 13, 0, 0, 3, 3]}, "mean_frequency_cm-1": 311, "mean_frequency_by_element_cm-1": {"Sb": 242, "Br": 220, "O": 399, "F": 308}, "debye_temperature_of_the_mean_frequency_K": 596, "widest_gap_cm-1": 267, "branch_groups": [{"branches": 22, "range_cm-1": [0, 151], "kinetic_energy_percent": {"F": 41, "O": 27, "Br": 18, "Sb": 14}}, {"branches": 8, "range_cm-1": [157, 223], "kinetic_energy_percent": {"F": 75, "O": 12, "Br": 10}}, {"branches": 12, "range_cm-1": [244, 316], "kinetic_energy_percent": {"F": 85, "Sb": 12}}, {"branches": 2, "range_cm-1": [383, 390], "kinetic_energy_percent": {"O": 84, "Br": 14}}, {"branches": 4, "range_cm-1": [491, 574], "kinetic_energy_percent": {"F": 97}}, {"branches": 2, "range_cm-1": [606, 620], "kinetic_energy_percent": {"F": 93}}, {"branches": 6, "range_cm-1": [632, 688], "kinetic_energy_percent": {"F": 82, "Sb": 18}}, {"branches": 2, "range_cm-1": [955, 958], "kinetic_energy_percent": {"O": 88, "Br": 12}}, {"branches": 2, "range_cm-1": [1000, 1011], "kinetic_energy_percent": {"O": 78, "Br": 22}}], "zero_point_energy_meV_per_atom": 57.8, "vibrational_free_energy_meV_per_atom": {"50 K": 57, "100 K": 53, "200 K": 38, "298 K": 13, "600 K": -99, "1000 K": -303}, "vibrational_entropy_J_per_K_mol_atoms": {"50 K": 4.0, "100 K": 10.1, "200 K": 20.0, "298 K": 27.5, "600 K": 42.7, "1000 K": 54.9}, "isochoric_heat_capacity_J_per_K_mol_atoms": {"50 K": 6.2, "100 K": 11.6, "200 K": 17.1, "298 K": 20.0, "600 K": 23.2, "1000 K": 24.3}, "isochoric_specific_heat_at_298_K_J_per_g_K": 0.574, "mean_on_site_force_constant_N_per_m": {"Sb": 795, "Br": 607, "O": 280, "F": 154}, "rms_displacement_along_one_axis_at_298_K_Å": {"Sb": 0.128, "Br": 0.137, "O": 0.184, "F": 0.175}, "rms_displacement_along_one_axis_at_0_K_Å": {"Sb": 0.04, "Br": 0.048, "O": 0.081, "F": 0.074}, "rms_displacement_by_axis_at_298_K_Å": {"Sb": {"a": 0.115, "b": 0.132, "c": 0.125}, "Br": {"a": 0.125, "b": 0.137, "c": 0.143}, "O": {"a": 0.202, "b": 0.173, "c": 0.19}, "F": {"a": 0.17, "b": 0.176, "c": 0.179}}}, "structure": {"cell": {"a": 7.094, "b": 5.742, "c": 9.725, "beta": 132.84}, "sites": [["Sb", "2e", 0, 0.0198, 0.25], ["Br", "2f", 0.5, 0.6391, 0.25], ["O", "4g", 0.3569, 0.4833, 0.0673], ["F", "4g", 0.1451, 0.2426, 0.2044], ["F", "4g", 0.1395, 0.2265, 0.7083], ["F", "4g", 0.301, 0.0129, 0.5086]], "relaxed_in": "r²SCAN+rVV10", "starting_structure": "a measured one from the Crystallography Open Database"}, "ground_state": {"method": "r²SCAN+rVV10", "program": "dft", "energy_above_hull_meV_per_atom": 53, "magnetic_order": "none"}, "notes_on_the_results": {"notes": ["The zone's boundary is listed only where a wave doubles the cell. The softest mode there has 33% of its kinetic energy on Sb, 32% on F and 26% on Br, and moves the atoms mostly along a.", "The displacements are rough, since they rest on long waves that slide layers, chains or molecules past one another.", "The remaining notes are on the crystal's structure and ground state.", "Its volume ends 5% smaller than in the measured structure from which it began. The calculation leaves out thermal and zero-point expansion."]}, "run_times": {"this_property": ["r²SCAN+rVV10 single point, 139 runs: from 5 s (20 atoms, 64 k-points) to 55 s (40 atoms, 32 k-points) on 16 vCPUs, summing to 53 min.", "r²SCAN DFPT permittivity and Born charges with their ground state (20 atoms, 54 k-points, further k-points of its own for the field's response): 55 s on 16 vCPUs (Intel Xeon).", "phonopy, phonon spectrum and thermal properties from given force constants (20 atoms): 15 s on 4 vCPUs (Intel Xeon).", "phonopy, phonon density of states from given force constants (20 atoms): 6 s on 4 vCPUs (Intel Xeon).", "phonopy, phonon dispersion from given force constants (20 atoms): 3 s on 4 vCPUs (Intel Xeon).", "Together these used 14 vCPU-hours."]}}